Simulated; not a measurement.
{"formula": "AgP3S6", "space_group": "P2/c", "property": "spin–orbit splittings at the band edges", "method": {"name": "r²SCAN with spin–orbit coupling", "program": "dft", "known_error": "In our tests on 11 semiconductors with no atom heavier than tellurium, r²SCAN's split-off energies were typically 5% under the measured ones (in Carrier and Wei, arXiv:cond-mat/0403409), while its gaps are usually too narrow, and its spin splittings have had only one test against measurement (Sakano et al., arXiv:1205.3005)."}, "notes": ["The bands, and so the gap, were made self-consistent with spin–orbit coupling, with no atom moved.", "The crystal has an inversion, which with time reversal keeps every level twofold, so no band's spins are split.", "Coordinates of k are in the reciprocal axes of the conventional cell.", "The remaining notes are on the crystal's structure and ground state.", "r²SCAN+rVV10 puts Cu's and Ag's filled d levels too high, so such a compound's gap is typically 0.6 to 1.1 eV too narrow, and can close."], "structure": {"cell": {"a": 6.692, "b": 11.42, "c": 5.857, "beta": 104.94}, "sites": [["Ag", "2e", 0, 0.0472, 0.25], ["P", "2e", 0, 0.3805, 0.25], ["P", "4g", 0.1715, 0.2434, 0.7979], ["S", "4g", 0.2248, 0.2543, 0.4593], ["S", "4g", 0.2437, 0.3915, -0.0103], ["S", "4g", 0.2934, 0.0968, 0.9528]], "relaxed_in": "r²SCAN+rVV10", "starting_structure": "a calculated one from the Open Quantum Materials Database"}, "values": {"r²SCAN_gap_without_the_coupling_eV": 1.92, "r²SCAN_gap_with_the_coupling_eV": 1.92, "valence_top_at": "near k = (0.33, 0, −0.37)", "conduction_bottom_at": "near k = (0.08, 0, −0.25)", "valence_spin_splitting_meV": 0, "valence_spin_splitting_coefficient_α_eV_Å": 0, "conduction_spin_splitting_meV": 0, "conduction_spin_splitting_coefficient_α_eV_Å": 0}, "ground_state": {"method": "r²SCAN+rVV10", "program": "dft", "energy_above_hull_meV_per_atom": 44, "magnetic_order": "none"}, "notes_on_the_results": {"notes": ["Without the coupling, neither edge is a threefold level that lies clear of the other bands, so no split-off energy is given."]}, "run_times": {"this_property": ["r²SCAN single point (20 atoms, 24 k-points): 11 s on 4 vCPUs (AMD EPYC).", "r²SCAN single point (20 atoms, 100 k-points): 11 s on 16 vCPUs (AMD EPYC).", "r²SCAN single point with band energies, 4 runs (20 atoms, 24 k-points): from 8 s (bands at 44 k-points) to 14 s (bands at 82 k-points) on 16 vCPUs (AMD EPYC), summing to 41 s.", "r²SCAN+SOC single point with band energies (20 atoms, 24 k-points, with a search for the band edges over many further k-points): 21 s on 16 vCPUs (AMD EPYC).", "Together these used 20 vCPU-minutes."]}}